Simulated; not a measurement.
{"formula": "SrCaRh", "space_group": "Cmce", "property": "magnetic ground state among collinear orders", "method": {"name": "r²SCAN", "program": "dft", "known_error": "On metals with no moment on V to Ni or in an f shell in our tests, it told rightly whether a magnet has a net moment or is an antiferromagnet in 4 of 7, gave moments to 7 of 18 that have no magnetic order, and made weak magnets' moments several times too large. Its competing phases and elements may have used any of our builds. Put on one zero, their energies agreed within 0.13 meV per atom in nine of ten, but about one magnetic run in fifty ended in another state."}, "notes": ["The moments are spins alone, and a site's is that within a sphere whose radius is about 0.4 of its atom's shortest bond."], "caution": "Some of these results are doubtful; see the notes after them.", "values": {"magnetic_order": "ferromagnetic", "kind_of_order_is_decided_in_this_method": true, "net_moment_μB_per_formula_unit": 0.16, "magnetisation_T": 0.02, "site_moments_μB": {"Rh": 0.05}, "spin_polarisation_at_fermi_level_percent": -42, "list_of_orders": [{"order": "parallel spins", "energy_meV_per_magnetic_atom": 0}, {"order": "no moments", "energy_meV_per_magnetic_atom": 9.6}]}, "structure": {"cell": {"a": 7.011, "b": 13.687, "c": 7.632}, "sites": [["Sr", "8f", 0, 0.2012, 0.1155], ["Ca", "8e", 0.25, 0.468, 0.25], ["Rh", "8f", 0, 0.0947, 0.4685]], "relaxed_in": "r²SCAN", "starting_structure": "a calculated one from the Alexandria database"}, "ground_state": {"method": "r²SCAN", "program": "dft", "energy_above_hull_meV_per_atom": 53}, "notes_on_the_results": {"notes": ["By their coarse meshes of k-points, the list's energies can be several meV off.", "The polarisation is averaged over about 0.1 eV, and is negative since it favours the minority spin.", "DFT often gives a metal weak moments that the real one lacks, so this one's may not be real.", "This is the lowest state found from seven collinear starts. The list's distances and energies, per Rh, are from rougher runs with fewer k-points, on the structure relaxed from parallel spins. With the two compared states relaxed and with the full k-points, the best other state lies 5.9 meV per Rh higher."]}}